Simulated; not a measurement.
{"formula": "YMg3Ga2", "space_group": "Immm", "property": "plasma frequency and Fermi velocity", "method": {"name": "r²SCAN", "program": "The DFT code and BoltzTraP2 26.3.1", "known_error": "In our tests on 28 metals, its plasma frequencies missed the measured ones by 13% in the median and were mostly too high, most of all in the magnets Fe and FeSn, at 1.7 and 2.6 times the measured."}, "notes": ["BoltzTraP2 interpolated the bands from 903 irreducible k-points. The sums over the Fermi surface are at 300 K, without spin–orbit coupling. The plasma frequency is Drude's, unscreened. All electrons are taken to have one mean free path λ, which isn't calculated. Correlations that make electrons heavier are left out."], "values": {"plasma_frequency_eV": 2.48, "rms_fermi_velocity_1e5_m_per_s": 3.68, "resistivity_times_mean_free_path_1e-16_ohm_m2": 34.4, "lowest_plasma_frequency_eV": 2.38, "highest_plasma_frequency_eV": 2.55, "resistivity_times_mean_free_path_along_best_axis_1e-16_ohm_m2": 32.3, "resistivity_times_mean_free_path_along_worst_axis_1e-16_ohm_m2": 37.1}, "structure": {"cell": {"a": 4.421, "b": 8.455, "c": 13.958}, "sites": [["Y", "4i", 0, 0, 0.1277], ["Mg", "4g", 0, 0.3313, 0], ["Mg", "8l", 0, 0.1968, 0.3309], ["Ga", "4h", 0, 0.3538, 0.5], ["Ga", "4j", 0.5, 0, 0.2941]], "relaxed_in": "r²SCAN", "starting_structure": "a calculated one from the Alexandria database"}, "ground_state": {"method": "r²SCAN", "program": "dft", "energy_above_hull_meV_per_atom": 41, "magnetic_order": "none"}, "notes_on_the_results": {"notes": ["The plasma frequency is 2.55 eV along c, 2.53 along b and 2.38 along a, with a root mean square of 2.48. On their own k-mesh, these sums have 0.38 states per eV and atom at the Fermi level.", "The resistivity times λ is 32.3 × 10⁻¹⁶ Ω m² along b, 34.0 along a and 37.1 along c, with a harmonic mean of 34.4."]}, "run_times": {"this_property": ["r²SCAN single point with band energies, 7 runs (12 atoms, 189 k-points): from 9 s (bands at 60 k-points) to 33 s (bands at 903 k-points) on 16 vCPUs (AMD EPYC), summing to 2.4 min.", "BoltzTraP2, band interpolation and Boltzmann transport, 4 runs (12 atoms, 7 bands): from 4 s (60 irreducible k-points) to 10 s (903 irreducible k-points) on 4 vCPUs (AMD EPYC), summing to 24 s.", "Together these used 40 vCPU-minutes."]}}